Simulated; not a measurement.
{"formula": "YbPdGa2", "space_group": "Cmcm", "property": "orbital make-up of the electronic states", "method": {"name": "r²SCAN, with Löwdin's projections of the states", "program": "our DFT code", "known_error": "In our tests on 61 crystals, our DFT code and VASP agreed within 0.05 eV on a centre and 1 point on a share nine times in ten, but another choice of orbitals often changes a share by 10 to 60% of itself, and typically moves a centre by 0.1 eV, or by 0.3 for an early metal's d and 0.7 for a metal's p."}, "notes": ["Our DFT code projects the states on free atoms' orbitals, made orthogonal by Löwdin's method, and our own script averages over energy, so counts and shares are approximate.", "A shell's centre is the mean energy of the middle 80% of its filled states, over all its element's atoms, and its marks are the means around their 10% and 90% points. Its count includes its share of the bonds, so a formally empty shell has one too.", "Energies are from the Fermi level, and states are counted down to −12 eV, or −17 for Yb 5d, Ga 4s and Ga 4p. A shell may have gaps between its marks, so its centre is a mean and needn't be a level. Weight in a distant band can pull a mark far out, and the centre too.", "Densities of states are of both spins, and are converged to about 5%, except beside narrow peaks and in dips. Those at the Fermi level are averaged over about 0.1 eV, so beside a steep edge they take in its tail.", "The rest of the states lies in shells that aren't named, such as most elements' outer s, or in no orbital, as between the atoms. Most metals' empty p shells aren't projected on, so their neighbours' counts and shares take in part of that weight.", "The d shell of Yb is wide enough to take in part of the neighbours' states, so its weight in the filled states and at the Fermi level can be too high.", "These states are calculated without spin–orbit coupling, which would split Yb 4f.", "The remaining notes are on the crystal's structure and ground state.", "r²SCAN binds trivalent Yb too weakly, by about 0.6 eV for each Yb atom beyond its usual error, and divalent YbCl₂ by 0.4, in our tests against measurement. It also puts Yb's filled 4f levels too high, which narrows the gap of a compound of divalent Yb or closes it."], "values": {"filled_shells": {"Yb 5d": {"electrons_per_atom": 1.9, "centre_eV": -3.61, "lower_mark_eV": -8.0, "upper_mark_eV": -0.5}, "Yb 4f": {"electrons_per_atom": 13.7, "centre_eV": -0.31, "lower_mark_eV": -0.4, "upper_mark_eV": -0.2}, "Pd 4d": {"electrons_per_atom": 9.2, "centre_eV": -3.54, "lower_mark_eV": -4.8, "upper_mark_eV": -2.1}, "Ga 4s": {"electrons_per_atom": 1.0, "centre_eV": -6.62, "lower_mark_eV": -9.0, "upper_mark_eV": -1.9}, "Ga 4p": {"electrons_per_atom": 2.1, "centre_eV": -2.89, "lower_mark_eV": -6.9, "upper_mark_eV": -0.5}}, "states_at_the_fermi_level_per_eV_per_atom": 0.91, "mean_states_per_eV_per_atom_in_ranges_from_the_fermi_level": {"−1.5 to 0 eV": 2.73, "−0.3 to 0 eV": null, "0 to 0.3 eV": 0.59, "0 to 1.5 eV": 0.36}, "shares_at_the_fermi_level_percent": {"Yb 4f": 47, "Ga 4p": 27, "Yb 5d": 14, "Pd 4d": 6, "Ga 4s": 3, "the rest": 3}, "states_at_the_fermi_level_per_eV_per_atom_of_its_element": {"Yb 5d": 0.51, "Yb 4f": 1.72, "Pd 4d": 0.22, "Ga 4s": 0.054, "Ga 4p": 0.49}}, "structure": {"cell": {"a": 4.387, "b": 9.977, "c": 6.702}, "sites": [["Yb", "4c", 0, 0.0849, 0.25], ["Pd", "4c", 0, 0.7962, 0.25], ["Ga", "8f", 0, 0.3695, 0.0562]], "relaxed_in": "r²SCAN", "starting_structure": "a calculated one from the Materials Project"}, "ground_state": {"method": "r²SCAN", "program": "our DFT code", "energy_above_hull_meV_per_atom": 0, "magnetic_order": "none"}, "notes_on_the_results": {"notes": ["No value is given for the mean density of states from −0.3 to 0 eV, since the k-mesh may be too coarse for it.", "Within 1.5 eV of the Fermi level the density of states, per eV and atom and averaged over about 0.1 eV, is highest (14.89) at −0.30 eV. It stays above half of that from −0.42 to −0.18 eV. Within 1.5 eV of the Fermi level it is lowest (0.23) at +0.85 eV."]}, "run_times": {"this_property": ["Our DFT code, r²SCAN single point with density of states (8 atoms, 486 k-points, 2,560-point k-mesh for the density of states): 32 s on 16 vCPUs (AMD EPYC)."]}}